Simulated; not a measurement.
{"formula": "C14H9BrO3S", "space_group": "P2_1", "property": "spin–orbit splittings at the band edges", "method": {"name": "r²SCAN with spin–orbit coupling", "program": "dft", "known_error": "In our tests on 11 semiconductors with no atom heavier than tellurium, r²SCAN's split-off energies were typically 5% under the measured ones (in Carrier and Wei, arXiv:cond-mat/0403409), while its gaps are usually too narrow, and its spin splittings have had only one test against measurement (Sakano et al., arXiv:1205.3005)."}, "notes": ["The bands, and so the gap, were made self-consistent with spin–orbit coupling, with no atom moved.", "Coordinates of k are in the reciprocal axes of the conventional cell.", "The remaining notes are on the crystal's structure and ground state.", "In a crystal of molecules, the gap in r²SCAN+rVV10 was typically 35 to 45% narrower than by G₀W₀ in our tests."], "values": {"r²SCAN_gap_without_the_coupling_eV": 2.1, "r²SCAN_gap_with_the_coupling_eV": 2.1, "valence_top_at": "Γ", "conduction_bottom_at": "zone-boundary point k = (0.5, 0, −0.5)", "valence_spin_splitting_meV": 0, "valence_spin_splitting_coefficient_α_eV_Å": "under 0.05", "conduction_spin_splitting_meV": 0, "conduction_spin_splitting_coefficient_α_eV_Å": "under 0.05"}, "structure": {"cell": {"a": 3.83, "b": 10.77, "c": 14.601, "beta": 95.36}, "sites": [["C", "2a", 0.0536, 0, 0.1934], ["C", "2a", 0.0635, 0.0742, 0.5193], ["C", "2a", 0.0698, 0.0138, 0.3595], ["C", "2a", 0.1427, 0.0597, 0.6138], ["C", "2a", 0.1491, 0.9345, 0.1114], ["C", "2a", 0.168, 0.9531, 0.285], ["C", "2a", 0.1662, 0.9877, 0.4552], ["C", "2a", 0.2183, 0.9024, 0.9459], ["C", "2a", 0.2911, 0.8203, 0.0914], ["C", "2a", 0.3271, 0.9542, 0.6415], ["C", "2a", 0.3307, 0.8013, -0.0026], ["C", "2a", 0.3561, 0.8804, 0.4859], ["C", "2a", 0.3905, 0.2997, 0.2786], ["C", "2a", 0.4295, 0.8668, 0.5789], ["H", "2a", 0.0833, 0.6548, 0.5065], ["H", "2a", 0.1003, 0.5938, 0.6538], ["H", "2a", 0.0608, 0.1267, 0.6629], ["H", "2a", 0.1205, 0.3076, 0.2484], ["H", "2a", 0.2258, 0.9154, 0.8728], ["H", "2a", 0.3398, 0.8733, 0.2912], ["H", "2a", 0.4353, 0.7176, 0.9696], ["H", "2a", 0.4427, 0.8122, 0.4383], ["H", "2a", 0.4655, 0.7282, 0.7553], ["O", "2a", 0.1173, 0.5977, 0.8184], ["O", "2a", 0.3953, 0.2722, 0.375], ["O", "2a", 0.4361, 0.9182, 0.7286], ["S", "2a", 0.0652, 0.0177, 0.0105], ["Br", "2a", 0.416, 0.6908, 0.1754]], "relaxed_in": "r²SCAN+rVV10", "starting_structure": "a measured one from the Crystallography Open Database"}, "ground_state": {"method": "r²SCAN+rVV10", "program": "dft", "energy_above_hull_meV_per_atom": 304, "magnetic_order": "none"}, "notes_on_the_results": {"notes": ["Without the coupling, neither edge is a threefold level that lies clear of the other bands, so no split-off energy is given.", "Spins at the valence edge: the band's two branches lie within 1 meV of each other. Near Γ they have no splitting that is linear in k, or one with a coefficient under 0.05 eV Å. The fit gives about 0.019, which is too small to be resolved here.", "Spins at the conduction edge: the band's two branches lie within 1 meV of each other. Near the zone-boundary point k = (0.5, 0, −0.5) they have no splitting that is linear in k, or one with a coefficient under 0.05 eV Å.", "The remaining notes are on the crystal's structure and ground state.", "Its volume ends 7% smaller than in the measured structure from which it began. The calculation leaves out thermal and zero-point expansion."]}, "run_times": {"this_property": ["r²SCAN single point, 2 runs (56 atoms): 14 s (20 k-points) and 29 s (64 k-points) on 16 vCPUs (Intel Xeon).", "r²SCAN single point with band energies, 2 runs (56 atoms, 20 k-points): 21 s (bands at 10 k-points) and 22 s (bands at 52 k-points) on 16 vCPUs.", "r²SCAN+SOC single point with band energies (56 atoms, 20 k-points, with a search for the band edges over many further k-points): 3.3 min on 16 vCPUs (Intel Xeon).", "Together these used 75 vCPU-minutes."]}}